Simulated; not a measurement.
{"formula": "Na2ZnFe(PO4)2", "space_group": "P2_1/c", "property": "relaxed structure and formation energy", "method": {"name": "r²SCAN+U (U = 2.5 eV on Fe)", "program": "dft", "known_error": "On oxides and halides with a U in our tests, it missed measured formation enthalpies by 0.03 eV per atom and volumes by 1% on average. Its competing phases and elements may have used any of our builds. Put on one zero, their energies agreed within 0.13 meV per atom in nine of ten, but about one magnetic run in fifty ended in another state."}, "notes": ["A learned potential took the relaxation's first steps, and DFT finished it. No distortion of lower symmetry was looked for, except any that an order of spins or orbitals brings, so the crystal may be unstable against one.", "The hull is built from a list of measured and predicted phases of these elements, in the same method. Most of those were relaxed by a learned potential and then loosely by DFT, which in a few left the potential's cell as it was.", "The energies of the metals with a U, and of O₂, F₂ and Cl₂, each have a shift that is fitted to measured formation enthalpies.", "A label such as O1 counts that element's sites, in the structure's order.", "In our tests on oxides, the gap in r²SCAN with a U missed measured ones by 0.5 eV on average, and was about as often too wide as too narrow.", "r²SCAN+U can choose the wrong magnetic order, or give one to a crystal that really has none."], "caution": "Some of these results are doubtful; see the notes after them.", "structure": {"cell": {"a": 5.024, "b": 8.944, "c": 8.44, "beta": 126.1}, "sites": [["Na", "4e", 0.2878, 0.1488, 0.7555], ["Zn", "2a", 0, 0, 0], ["Fe", "2d", 0.5, 0, 0.5], ["P", "4e", 0.2094, 0.6761, 0.2472], ["O", "4e", 0.1177, 0.1215, 0.4374], ["O", "4e", 0.1962, 0.6497, 0.7461], ["O", "4e", 0.243, 0.6204, 0.4303], ["O", "4e", 0.5008, 0.6172, 0.2499]], "relaxed_in": "r²SCAN+U (U = 2.5 eV on Fe)", "before_relaxation": {"source": "a calculated one from the Materials Project", "space_group": "P2_1/c", "cell": {"a": 5.083, "b": 9.088, "c": 8.583, "beta": 126.02}, "sites": [["Na", "4e", 0.2825, 0.1488, 0.7505], ["Zn", "2a", 0, 0, 0], ["Fe", "2d", 0.5, 0, 0.5], ["P", "4e", 0.2123, 0.6747, 0.2503], ["O", "4e", 0.1151, 0.1213, 0.4322], ["O", "4e", 0.2043, 0.6522, 0.7495], ["O", "4e", 0.2468, 0.6204, 0.4327], ["O", "4e", 0.4995, 0.6148, 0.2504]]}}, "values": {"formation_energy_eV_per_atom": -2.323, "energy_above_hull_meV_per_atom": 13, "band_gap_eV": 3.37, "gap_is_direct": false, "least_direct_gap_eV": 3.39, "density_g_per_cm3": 3.87, "volume_Å3_per_atom": 10.94, "magnetic_order": "antiferromagnetic", "kind_of_order_is_decided_in_this_method": true, "net_moment_μB_per_formula_unit": 0.0, "dimensions_of_bonding": 3, "is_polar": false, "nearest_neighbours_Å": {"P–O": 1.53, "Zn–O": 1.96, "Fe–O": 1.99, "Na–O": 2.3}, "neighbours": {"Na": "10 O at 2.30 to 2.98 Å and 3 P (1 at 2.93, 1 at 2.94 and 1 at 2.98 Å) [2 more P at 3.40 to 3.44 Å]", "Zn": "6 O (2 at 1.96, 2 at 2.16 and 2 at 2.37 Å) [ZnO₆ octahedron, uneven bonds, angles 77 to 103°]", "Fe": "6 O (2 at 1.99, 2 at 2.20 and 2 at 2.35 Å) [FeO₆ octahedron, uneven bonds, angles 76 to 104°]", "P": "4 O (1 at 1.53, 2 at 1.54 and 1 at 1.56 Å) and 3 Na (1 at 2.93, 1 at 2.94 and 1 at 2.98 Å)", "O1": "1 P at 1.53 Å, 1 Fe at 1.99 Å (P–O–Fe 137°) and 3 Na (1 at 2.30, 1 at 2.96 and 1 at 2.98 Å)", "O2 and O4": "1 P at 1.54 to 1.56 Å, 1 Zn at 2.16 to 2.37 Å, 1 Fe at 2.20 to 2.35 Å and 2 Na at 2.36 to 2.62 Å", "O3": "1 P at 1.54 Å, 1 Zn at 1.96 Å (P–O–Zn 140°) and 3 Na (1 at 2.30, 1 at 2.90 and 1 at 2.98 Å)"}, "shortest_distances_of_other_pairs_Å": {"Na–Zn": 3.18, "Na–Fe": 3.2, "Zn–Fe": 3.41}, "lowest_mixture_of_other_formulas": [{"formula": "NaFePO4", "space_group": "Pnma", "share_of_atoms": 0.5, "formation_energy_eV_per_atom": -2.311, "structure_is_from": "the Materials Project"}, {"formula": "NaZnPO4", "space_group": "P2_1/c", "share_of_atoms": 0.5, "formation_energy_eV_per_atom": -2.36, "structure_is_from": "the Materials Project"}], "energy_above_that_mixture_meV_per_atom": 13}, "notes_on_the_results": {"notes": ["Through its 10 O, Na shares faces with 1 Zn, 1 Fe and 2 P, edges with 4 Na, 2 Zn, 2 Fe and 1 P, and corners with 8 Na and 2 P. Through its 6 O, Zn shares faces with 2 Na, edges with 4 Na and 2 Fe, and corners with 6 P. Through its 6 O, Fe shares faces with 2 Na, edges with 4 Na and 2 Zn, and corners with 6 P. Through its 4 O, P shares faces with 2 Na, an edge with 1 Na, and corners with 2 Na, 3 Zn and 3 Fe.", "The formation energy is relative to bcc Na, hcp Zn, Fe's fitted energy, black P (measured enthalpies usually start from red P or else from white P, which lies higher) and O₂'s fitted energy.", "No other structure of this formula was found to lie lower.", "Occupations of the d shells' natural orbitals, out of 1 for each spin, with U = 2.5 eV on Fe: Fe, majority 1.00 × 4, 0.99 and minority 0.99, 0.12, 0.06, 0.04, 0.03.", "The electrons with a U may settle in several states, and this is the lowest that a search found in this cell.", "The band gap is indirect, from the zone-boundary point k = (0, 0.5, 0.5) to Γ. The least direct gap lies at Γ. Here k is in the reciprocal axes of the conventional cell."]}, "run_times": {"relaxation_and_ground_state": ["The learned potential PET-OMat, first guess at the structure, which DFT may not use (28 atoms): 11 s on 4 vCPUs (Intel Xeon).", "r²SCAN+U single point, 14 runs (spin-polarised): from 9 s (28 atoms, 36 k-points) to 58 s (28 atoms, 120 k-points) on 16 vCPUs, summing to 5.3 min.", "r²SCAN+U single point, 4 runs (28 atoms, 24 k-points, light settings): from 11 s to 29 s (spin-polarised) on 4 vCPUs (Intel Xeon), summing to 88 s.", "r²SCAN+U search for the lowest filling of the orbitals, 2 runs (28 atoms, 12 k-points, spin-polarised, light settings): 50 s to 2.3 min each on 4 vCPUs (Intel Xeon).", "r²SCAN+U relaxation (28 atoms, 36 k-points, spin-polarised, 7 steps): 29 s on 16 vCPUs (Intel Xeon).", "r²SCAN+U single point with band energies, 2 runs (28 atoms, 120 k-points, spin-polarised): 70 s (bands at 34 k-points) and 74 s (bands at 131 k-points) on 16 vCPUs (Intel Xeon).", "Together these used 2.5 vCPU-hours."]}}